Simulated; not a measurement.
{"formula": "RbBe2Br5", "space_group": "C2", "property": "band gap", "method": {"name": "HSE06, without phonons or spin–orbit coupling, but for the values that name the coupling", "program": "dft"}, "notes": ["HSE06's band edges were sought on its k-mesh, at points where the ground state's bands lie at or near their edges, and where its own levels pointed to a narrower gap. So a place that symmetry doesn't fix is usually taken from those bands, and is only rough.", "The change that spin–orbit coupling makes to the gap is from HSE06 made self-consistent with it.", "Coordinates of k are in the reciprocal axes of the conventional cell."], "values": {"band_gap_eV": 6.07, "gap_type": "indirect, but nearly direct", "valence_top_at": "near k = (0.97, 0.36, −0.01)", "conduction_bottom_at": "Γ", "least_direct_gap_eV": 6.08, "least_direct_gap_at": "Γ", "band_gap_with_spin_orbit_eV": 5.91, "gap_type_with_spin_orbit": "direct", "valence_top_with_spin_orbit_at": "Γ", "least_direct_gap_with_spin_orbit_eV": 5.91}, "structure": {"cell": {"a": 10.962, "b": 5.491, "c": 7.434, "beta": 99.25}, "sites": [["Rb", "2a", 0, 0, 0], ["Be", "4c", 0.1646, 0.681, 0.5904], ["Br", "2b", 0, 0.9141, 0.5], ["Br", "4c", 0.1623, 0.5001, 0.8407], ["Br", "4c", 0.1791, 0.4433, 0.3571]], "relaxed_in": "r²SCAN+rVV10", "starting_structure": "a guess, made by putting other elements into another crystal's structure, and relaxing or resizing it with learned potentials"}, "ground_state": {"method": "r²SCAN+rVV10", "program": "dft", "energy_above_hull_meV_per_atom": 0, "band_gap_eV": 5.46, "magnetic_order": "none"}, "notes_on_the_results": {"on_the_method": {"known_error": "In our tests on 19 halides to which it gave over 6 eV, HSE06 was 2 eV narrower than the measured gap on average."}}, "run_times": {"this_property": ["HSE06 single point with band energies (8 atoms, 30 k-points, bands at 6 k-points): 13 s on 16 vCPUs (Intel Xeon).", "r²SCAN+SOC single point with band energies (8 atoms, 30 k-points, with a search for the band edges over many further k-points): 14 s on 16 vCPUs (Intel Xeon).", "HSE06+SOC single point with band energies (8 atoms, 30 k-points, bands at 2 k-points): 1.7 min on 16 vCPUs (Intel Xeon).", "r²SCAN single point, 2 runs (8 atoms): 8 s (48 k-points) and 17 s (200 k-points) on 4 vCPUs (Intel Xeon).", "r²SCAN single point with band energies, 3 runs (8 atoms, 48 k-points): from 9 s (bands at 15 k-points) to 18 s (bands at 87 k-points) on 4 vCPUs (Intel Xeon), summing to 43 s.", "Together these used 39 vCPU-minutes."]}}